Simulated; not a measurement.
{"formula": "MgZnS2", "space_group": "Pmc2_1", "property": "point defect", "of": {"defect": "F on S's site", "site": ["S", "2b", 0.5, 0.3434, 0.8679]}, "method": {"name": "HSE06 supercell at one k-point, with the atoms held where r²SCAN left them after a search in PBEsol, and corrected for its size", "program": "VASP 6.6.1, with our DFT code for the band gap and the permittivities, and pydefect 0.10.1 for the correction"}, "notes": ["Only the nearest neighbours are listed, so longer bonds may be left out.", "The remaining notes are on the crystal's structure and ground state.", "The gap in r²SCAN is typically 20 to 30% too narrow, by our tests."], "caution": "Some of these results are doubtful; see the notes after them.", "structure": {"cell": {"a": 3.906, "b": 6.795, "c": 6.368}, "sites": [["Mg", "2a", 0, 0.1708, 0], ["Zn", "2b", 0.5, 0.336, 0.5], ["S", "2a", 0, 0.1737, 0.3853], ["S", "2b", 0.5, 0.3434, 0.8679]], "relaxed_in": "r²SCAN", "starting_structure": "a calculated one from the Alexandria database"}, "values": {"host_band_gap_eV": 3.88, "stable_charges": null, "transition_levels": [{"charges": "+1/-1", "above_valence_band_eV": null, "below_conduction_band_eV": null}]}, "ground_state": {"method": "r²SCAN", "program": "our DFT code", "energy_above_hull_meV_per_atom": 26, "magnetic_order": "none"}, "notes_on_the_results": {"notes": ["Charges from +1 to −1 were calculated, in a supercell of 48 atoms whose images lie 10.1 Å apart. There, at one mean-value k-point, away from Γ, VASP relaxed 13 defect structures with PBEsol, and then, with r²SCAN, the best at each charge that the defect held. A relaxation stops, often at its first step in the second functional, once it is predicted to gain under 4 meV more in the first or 8 meV in the second, and that gain is counted. One that runs out of steps may have up to 50 meV left. The size correction (after Kumagai and Oba) uses a static permittivity of 7.1 to 7.6 by axis. Of two sites it is on the one that is lowest at a charge of +1, by 0.08 eV in PBEsol. Its other charges were started only there, and on another site its levels may differ.", "VASP then ran HSE06 on four of the defect's structures and on the perfect cell, with the atoms held. Those are the states that were stable in r²SCAN or might become so, and the hybrid hasn't tested any other charge. The valence-band top is the perfect cell's highest level, moved by r²SCAN's step from its k-point to the true top, and the gap of 3.9 eV is HSE06's by our DFT code.", "As the Fermi level rises through the gap, the defect's charge seems to go from +1 to −1. (+1/−1) isn't settled: at a charge of 0, the study in r²SCAN, with self-interaction taken out, traps its electron, and the hybrid binds it less than that study does, and by under 0.6 eV if at all, on a structure from that study. Whatever that state's energy, the charges +1 and −1 cross 3.05 eV above the valence-band top and 0.83 eV below the conduction-band bottom, so the donor level is at least that deep. The charge of −1 may not be stable at all, since the state at a charge of 0 may lie lower.", "Counting from the valence-band top, the study from r²SCAN's energies, in the same gap, has (+1/−1) at 2.98 eV.", "At a charge of +1, it has 2 Mg at 1.91 Å, where S had 2 Zn at 2.34 Å and 2 Mg at 2.43 Å (of which 2 Zn are now 3.33 to 3.41 Å away), and lies 0.7 Å off the site. At a charge of −1, it has 2 Mg at 1.87 Å, where S had 2 Zn at 2.34 Å and 2 Mg at 2.43 Å (of which 2 Zn are now 3.10 Å away), and lies 1.5 Å off the site.", "These further numbers aren't settled. A state at a charge of 0 isn't counted, since a carrier is bound less than in r²SCAN with its self-interaction taken out. If it is counted, then by HSE06's own states, at +1, 0 and −1, the metastable (+1/0) lies 0.42 eV below the conduction-band bottom.", "HSE06 often makes so wide a gap too narrow, by a few tenths of an eV or, in the widest, by over 2 eV, so levels may lie further from one edge or both than is given, and one just inside the true gap may be missed."], "on_the_method": {"known_error": "Twenty donors' levels were 0.13 eV from measured ones on average, but the eight deeper than 0.1 eV were 0.3 off and the worst 1.2."}}, "run_times": {"this_property": ["Our DFT code, r²SCAN single point (8 atoms, 54 k-points): 7 s on 4 vCPUs (AMD EPYC).", "Our DFT code, HSE06 single point with band energies (8 atoms, 45 k-points, bands at 1 k-point): 25 s on 16 vCPUs (AMD EPYC).", "Our DFT code, r²SCAN single point with band energies (8 atoms, 128 k-points, bands at 4 k-points): 10 s on 4 vCPUs (AMD EPYC).", "Our DFT code, r²SCAN DFPT Γ-point phonons, permittivity and Born charges with their ground state (8 atoms, 54 k-points, further k-points of its own for the field's response): 44 s on 16 vCPUs (Intel Xeon).", "pydefect, finite-size charge corrections, 18 runs: 2 to 4 s each on 4 vCPUs, summing to 50 s.", "Its runs, timed or not, include those on the perfect crystal, and the semilocal search for the defect's structures."]}}